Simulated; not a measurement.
{"formula": "LaTa3O9", "space_group": "C2/m", "property": "band gap", "method": {"name": "HSE06, without phonons or spin–orbit coupling, but for the values that name the coupling", "program": "dft", "known_error": "In our tests on 25 oxides of early transition metals to which it gave 2 to 4 eV, HSE06 missed the measured gap, mostly an edge of absorption, by 0.4 eV on average, and was usually too wide."}, "notes": ["Whether the gap is direct is left open, since the calculated cell is nearly 3 copies of a smaller one, whose bands it folds together.", "The change that spin–orbit coupling makes to the gap is from HSE06 made self-consistent with it."], "values": {"band_gap_eV": 3.83, "gap_type": null, "least_direct_gap_eV": null, "band_gap_with_spin_orbit_eV": 3.79}, "measured": ["Measured on LaTa3O9 (perovskite): band gap 3.87 eV."], "structure": {"cell": {"a": 16.651, "b": 5.541, "c": 9.689, "beta": 125.02}, "sites": [["La", "4i", 0.1681, 0, 0.0008], ["Ta", "4i", 0.0846, 0, 0.2518], ["Ta", "4i", 0.2473, 0, 0.734], ["Ta", "4i", 0.424, 0, 0.26], ["O", "2a", 0, 0, 0], ["O", "2d", 0, 0.5, 0.5], ["O", "4i", 0.1656, 0, 0.4963], ["O", "4i", 0.3248, 0, 0.0004], ["O", "8j", 0.0091, 0.2406, 0.7673], ["O", "8j", 0.165, 0.2412, 0.233], ["O", "8j", 0.1734, 0.2495, 0.7703]], "relaxed_in": "r²SCAN", "starting_structure": "a calculated one from the Materials Project"}, "ground_state": {"method": "r²SCAN", "program": "dft", "energy_above_hull_meV_per_atom": 16, "band_gap_eV": 2.86, "band_gap_with_spin_orbit_eV": 2.81, "magnetic_order": "none"}, "notes_on_the_results": {"notes": ["The remaining notes are on the crystal's structure and ground state.", "The crystal lies 16 meV per atom above another structure of this formula, one built by analogy with a form of PrTa₃O₉, in space group P2_1/m.", "Another structure of this formula, a measured one (COD 1540895) in space group Pnma, lies 12 meV per atom below the crystal."]}, "run_times": {"this_property": ["HSE06 single point with band energies, 2 runs (26 atoms): 26 s (12 k-points, bands at 2 k-points) and 46 s (36 k-points, bands at 5 k-points) on 16 vCPUs (AMD EPYC).", "HSE06+SOC single point with band energies (26 atoms, 12 k-points, bands at 2 k-points): 1.8 min on 32 vCPUs (AMD EPYC).", "Together these used 75 vCPU-minutes."]}}